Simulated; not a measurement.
{"material": "amorphous SiO₂/largely crystalline HfO₂ with an oxide layer of 50% Al and 50% Eu", "family": "dipole layers between amorphous silica and largely crystalline hafnia", "design": {"dopant": "Eu", "codopant": "Al", "share": 50}, "added_cations_1e14_per_cm2": {"Al": 3.63, "Eu": 3.63}, "method": "Learned potentials made this structure. NEP89 quenched the two films, and PET-MAD relaxed them, and then, with every mass set to 25 u, melted the middle of the stack at 5000 K, held it at 3200 K for 4.5 ps, cooled it to 1400 K in 9 ps and then to 100 K, and relaxed it. r²SCAN in VASP at 420 eV (PAW, Γ point, dipole correction) then relaxed it for up to 12 steps, towards 0.12 eV/Å. Atoms tagged 0 stayed where the potentials put them, and those tagged 2 moved as one body. A threshold shift is the vacuum step of a blank, which is the same stack with a layer of HfO₂, less this stack's. The learned potential is poor for open 4f shells, so it melted Y in place of Eu, and only the DFT relaxation tells the two apart. There Eu is trivalent, with its 4f electrons held in the core, so their levels are left out of the gap. Our DFT code has no PAW file of Eu, Gd or Yb with 4f in the core, so VASP calculated these cells. The undoped ones are our DFT code's.", "check_against_measurements": "This method missed its check: for six elements, differences between mean shifts were 0.32 V off, where 0.25 was allowed and predicting no change gives 0.44. That supports a large change's direction, and not its size. The other quantities are unchecked. Measured with Al alone, in other stacks: +40 mV for each 10¹⁴/cm² (Suarez-Segovia et al., IEEE Electron Device Letters), and +0.12 V for 0.56 nm of its oxide (Zheng et al., IEEE Transactions on Electron Devices, 2022). No measured shift was compared for Eu.", "limits": "There is no silicon channel, gate metal or fixed charge, and the layer was put at the interface by hand. The potentials have no explicit long-range electrostatics. PET-MAD's energies favour large dipoles more than r²SCAN's do, so it probably exaggerates differences between layers. The slab's free faces can set its gap. The melt's height is fixed by an assumed volume for each oxide, which the added thickness mostly repeats.", "note": "This is one small glass. Its step scatters from glass to glass by 0.6 to 1.2 V, depending on the layer, so only the mean of many is a prediction. A state's shares are of its weight inside VASP's PAW spheres, and another division would give other shares.", "zero_of_the_shifts": "The blank only adds HfO₂ to HfO₂, which should shift nothing, yet its vacuum step lies 0.26 ± 0.05 V from that of the stack with no layer, for an unknown cause. So the zero of these shifts is unsure by about that much, and those from the blank were mostly more negative than the measured ones. This layer's mean shift is negative from the blank and positive from the stack with no layer, so the calculation doesn't show which way it moves a threshold.", "threshold_shift_of_all_cells_V": {"mean": -0.202, "standard_error": 0.072, "cells": 128, "mean_from_the_stack_with_no_layer": 0.062}, "r2SCAN": {"vacuum_step_hafnia_less_silica_eV": -2.029, "slab_gap_eV": 3.765, "highest_filled_state_shares": {"O": 0.99, "Si": 0.01, "Hf": 0.0, "Al": 0.0, "Eu": 0.0}, "lowest_empty_state_shares": {"O": 0.14, "Si": 0.0, "Hf": 0.86, "Al": 0.0, "Eu": 0.0}, "threshold_shift_V": 0.085, "largest_force_left_eV_per_angstrom": 0.09, "dopants": {"Al": {"effective_coordination_number": 3.93, "oxygen_bond_angstrom": 1.764, "share_of_its_oxygens_on_Si": 0.21, "share_of_its_oxygens_on_Hf": 0.57}, "Eu": {"effective_coordination_number": 6.11, "oxygen_bond_angstrom": 2.372, "share_of_its_oxygens_on_Si": 0.13, "share_of_its_oxygens_on_Hf": 0.74}}, "Si_O_Si_bridges": 47, "oxygens_on_one_Si": 3, "O_O_bonds": 0}, "structure_from_the_learned_potentials": {"cell_angstrom": [10.5, 10.5, 29.0], "elements": "O O O O O Si Si O Si Si Si Si O O O O O O Si O O O Si O Si Si O Si Si O O O O O O Si O O O O Si O O O O Si Si Si O O O Si Si Si O O O O O O O Si O O O Si O O Si Si O O Hf Hf O Hf Hf O Hf O O O O O Hf O O O O Hf O O Hf Hf Hf Hf Hf O Hf O O Hf Hf O O O O O O O O Hf O O Hf O Hf O O O O O Hf O O Hf O O O O O Hf O O O O Hf O Hf O O O Hf O Al O O O O Al Eu O O Al O O O Eu Eu Eu O Al O O", "tags": "11100010101011010011110001001100010111001110101101010011110111000111000021212112221112111112212111112221211122222222222121111112212221112112122211111111111111111111", "positions_angstrom": [[7.771, 0.341, 10.325], [1.135, 7.972, 9.49], [8.727, 8.817, 12.427], [3.056, 2.138, 5.319], [9.836, 2.84, 7.612], [6.588, 8.017, 8.568], [8.989, 7.311, 11.996], [6.633, 6.939, 7.364], [2.706, 8.238, 9.31], [5.746, 5.693, 6.876], [5.224, 3.573, 11.366], [9.728, 3.36, 6.057], [2.19, 8.964, 15.757], [2.216, 0.564, 13.811], [7.892, 8.933, 8.414], [2.21, 0.138, 11.356], [4.562, 0.267, 6.486], [6.863, 2.815, 7.552], [6.259, 6.508, 11.413], [10.029, 0.828, 12.11], [6.279, 2.795, 12.302], [6.446, 7.379, 10.057], [1.737, 2.535, 6.152], [1.404, 1.349, 7.229], [3.181, 6.99, 6.732], [0.422, 6.575, 9.832], [0.522, 5.616, 8.561], [4.098, 9.515, 7.353], [8.725, 10.351, 11.674], [3.753, 9.124, 13.194], [2.936, 9.624, 8.504], [5.341, 8.984, 8.242], [10.031, 4.957, 6.182], [9.74, 9.583, 10.386], [1.696, 6.51, 6.33], [0.899, 1.19, 11.286], [3.446, 8.154, 10.738], [8.832, 7.712, 15.2], [3.284, 7.019, 8.366], [5.412, 4.876, 8.238], [3.212, 0.101, 12.656], [0.603, 1.622, 9.737], [5.803, 5.032, 11.055], [1.871, 3.975, 6.921], [3.79, 3.741, 12.166], [6.883, 3.196, 5.957], [1.228, 6.013, 12.589], [2.451, 3.375, 13.042], [3.531, 8.483, 6.23], [2.759, 3.014, 14.599], [0.426, 2.668, 5.197], [3.69, 7.786, 12.278], [5.512, 3.273, 8.352], [0.095, 1.511, 8.184], [9.478, 6.862, 10.506], [7.644, 6.458, 12.257], [1.236, 5.799, 11.004], [10.192, 6.593, 13.042], [6.562, 4.777, 5.827], [4.647, 0.862, 12.498], [5.941, 9.992, 16.267], [8.716, 10.042, 9.244], [9.449, 0.382, 8.086], [4.343, 6.039, 6.152], [8.344, 2.953, 5.349], [6.18, 1.324, 12.983], [5.234, 2.864, 9.897], [5.123, 7.095, 12.407], [0.892, 5.282, 7.022], [4.426, 1.811, 6.11], [4.299, 2.592, 7.533], [5.72, 2.302, 5.262], [7.446, 1.813, 23.373], [2.279, 0.145, 18.234], [2.193, 0.67, 23.793], [0.326, 3.032, 19.648], [3.945, 1.82, 23.373], [3.619, 6.988, 16.836], [7.34, 8.068, 19.683], [2.19, 5.923, 23.801], [0.443, 3.073, 21.794], [9.193, 8.363, 23.742], [8.5, 10.31, 16.159], [8.962, 1.905, 19.287], [4.066, 3.179, 19.615], [5.698, 0.669, 23.796], [4.175, 3.953, 17.774], [2.234, 7.099, 19.208], [9.085, 4.902, 15.577], [7.356, 3.03, 19.618], [6.041, 4.315, 15.723], [0.441, 5.598, 21.986], [3.941, 7.073, 23.37], [0.36, 8.039, 19.696], [9.194, 9.731, 22.264], [4.311, 8.826, 16.028], [9.111, 5.556, 18.449], [5.704, 4.296, 20.15], [1.664, 7.35, 16.913], [0.753, 9.168, 17.993], [9.191, 5.921, 23.803], [0.442, 1.816, 23.374], [5.694, 9.734, 22.268], [5.645, 9.466, 20.172], [5.693, 5.925, 23.8], [2.185, 3.89, 20.082], [9.35, 9.452, 20.054], [5.929, 1.71, 19.865], [7.446, 0.348, 21.975], [5.692, 3.112, 23.748], [9.194, 3.108, 23.756], [2.192, 9.737, 22.264], [2.19, 8.364, 23.736], [0.442, 8.324, 21.784], [7.444, 7.07, 23.373], [0.442, 0.351, 21.978], [9.193, 4.48, 22.281], [7.452, 3.071, 21.794], [5.689, 8.366, 23.742], [4.053, 9.276, 18.07], [3.944, 8.325, 21.784], [0.952, 1.267, 19.126], [3.886, 8.057, 19.742], [9.159, 4.308, 20.137], [8.547, 2.415, 15.796], [7.521, 8.501, 16.355], [9.065, 6.905, 19.995], [7.448, 8.32, 21.786], [3.942, 5.598, 21.987], [0.931, 6.237, 15.501], [3.946, 0.351, 21.98], [5.693, 4.486, 22.278], [2.195, 3.111, 23.748], [7.561, 4.276, 17.908], [5.563, 7.008, 19.347], [5.83, 7.514, 15.803], [0.441, 7.072, 23.37], [6.403, 1.771, 17.298], [5.62, 0.275, 18.468], [9.192, 0.665, 23.794], [6.094, 1.554, 14.606], [7.445, 5.597, 21.987], [2.19, 4.484, 22.277], [3.945, 3.073, 21.791], [9.799, 6.363, 14.916], [1.383, 4.614, 13.334], [0.049, 6.787, 17.995], [1.519, 2.478, 12.08], [7.68, 6.975, 17.807], [1.97, 0.225, 15.435], [9.516, 0.194, 18.103], [2.457, 6.976, 12.945], [2.278, 9.537, 20.111], [7.684, 3.921, 16.099], [3.756, 1.333, 18.861], [0.041, 3.961, 17.862], [7.391, 9.546, 18.328], [5.493, 5.774, 17.339], [4.541, 2.683, 15.946], [0.166, 3.186, 15.829], [3.457, 0.565, 16.359], [7.286, 1.055, 15.864], [7.492, 0.428, 12.767], [0.849, 1.076, 16.489]]}, "structure_after_r2SCAN": {"cell_angstrom": [10.5, 10.5, 29.0], "elements": "O O O O O Si Si O Si Si Si Si O O O O O O Si O O O Si O Si Si O Si Si O O O O O O Si O O O O Si O O O O Si Si Si O O O Si Si Si O O O O O O O Si O O O Si O O Si Si O O Hf Hf O Hf Hf O Hf O O O O O Hf O O O O Hf O O Hf Hf Hf Hf Hf O Hf O O Hf Hf O O O O O O O O Hf O O Hf O Hf O O O O O Hf O O Hf O O O O O Hf O O O O Hf O Hf O O O Hf O Al O O O O Al Eu O O Al O O O Eu Eu Eu O Al O O", "tags": "11100010101011010011110001001100010111001110101101010011110111000111000021212112221112111112212111112221211122222222222121111112212221112112122211111111111111111111", "positions_angstrom": [[7.845, 0.325, 10.363], [1.18, 7.96, 9.546], [8.847, 8.824, 12.427], [3.056, 2.138, 5.319], [9.836, 2.84, 7.612], [6.588, 8.017, 8.568], [9.07, 7.314, 12.002], [6.633, 6.939, 7.364], [2.738, 8.24, 9.315], [5.746, 5.693, 6.876], [5.353, 3.579, 11.335], [9.728, 3.36, 6.057], [2.376, 9.075, 15.552], [2.452, 0.712, 13.662], [7.892, 8.933, 8.414], [2.395, 0.219, 11.238], [4.562, 0.267, 6.486], [6.863, 2.815, 7.552], [6.337, 6.513, 11.414], [10.216, 0.774, 12.079], [6.484, 2.831, 12.197], [6.492, 7.402, 10.07], [1.737, 2.535, 6.152], [1.404, 1.349, 7.229], [3.181, 6.99, 6.732], [0.473, 6.553, 9.842], [0.522, 5.616, 8.561], [4.098, 9.515, 7.353], [8.872, 10.345, 11.664], [3.888, 9.179, 13.096], [2.936, 9.624, 8.504], [5.341, 8.984, 8.242], [10.031, 4.957, 6.182], [9.804, 9.556, 10.344], [1.696, 6.51, 6.33], [1.043, 1.226, 11.239], [3.539, 8.155, 10.707], [9.24, 8.01, 15.233], [3.284, 7.019, 8.366], [5.412, 4.876, 8.238], [3.417, 0.162, 12.525], [0.636, 1.65, 9.72], [5.908, 5.041, 11.011], [1.871, 3.975, 6.921], [3.945, 3.717, 12.188], [6.883, 3.196, 5.957], [1.318, 6.027, 12.576], [2.573, 3.387, 13.013], [3.531, 8.483, 6.23], [2.86, 3.11, 14.599], [0.426, 2.668, 5.197], [3.778, 7.802, 12.247], [5.512, 3.273, 8.352], [0.095, 1.511, 8.184], [9.534, 6.833, 10.522], [7.713, 6.484, 12.277], [1.31, 5.769, 10.999], [10.298, 6.624, 13.043], [6.562, 4.777, 5.827], [4.88, 0.872, 12.408], [6.142, 10.238, 16.241], [8.736, 10.024, 9.239], [9.449, 0.382, 8.086], [4.343, 6.039, 6.152], [8.344, 2.953, 5.349], [6.385, 1.382, 12.914], [5.272, 2.845, 9.892], [5.182, 7.062, 12.409], [0.892, 5.282, 7.022], [4.426, 1.811, 6.11], [4.299, 2.592, 7.533], [5.72, 2.302, 5.262], [7.746, 2.048, 23.189], [2.581, 0.372, 18.113], [2.493, 0.904, 23.609], [0.626, 3.296, 19.501], [4.246, 2.055, 23.189], [3.882, 7.257, 16.729], [7.615, 8.268, 19.519], [2.49, 6.158, 23.617], [0.743, 3.308, 21.61], [9.493, 8.598, 23.558], [8.722, 10.532, 15.936], [9.29, 2.155, 19.192], [4.373, 3.388, 19.459], [5.998, 0.904, 23.612], [4.426, 4.24, 17.669], [2.483, 7.364, 19.094], [9.281, 5.21, 15.662], [7.637, 3.215, 19.461], [6.291, 4.449, 15.596], [0.741, 5.833, 21.802], [4.241, 7.308, 23.186], [0.582, 8.252, 19.533], [9.494, 9.966, 22.08], [4.523, 9.067, 15.892], [9.373, 5.763, 18.26], [6.002, 4.503, 19.984], [1.92, 7.545, 16.786], [1.078, 9.387, 17.847], [9.491, 6.156, 23.619], [0.742, 2.051, 23.19], [5.995, 9.969, 22.084], [5.955, 9.701, 20.003], [5.993, 6.16, 23.616], [2.495, 4.125, 19.938], [9.646, 9.685, 19.896], [6.161, 1.937, 19.718], [7.746, 0.583, 21.791], [5.993, 3.346, 23.564], [9.494, 3.343, 23.572], [2.492, 9.972, 22.08], [2.49, 8.599, 23.552], [0.742, 8.559, 21.6], [7.744, 7.305, 23.189], [0.742, 0.586, 21.794], [9.493, 4.715, 22.097], [7.753, 3.306, 21.61], [5.989, 8.6, 23.558], [4.33, 9.516, 17.948], [4.244, 8.56, 21.6], [1.307, 1.565, 18.948], [4.155, 8.29, 19.578], [9.448, 4.56, 19.969], [8.835, 2.662, 15.592], [7.759, 8.754, 16.214], [9.324, 7.13, 19.819], [7.748, 8.555, 21.602], [4.242, 5.832, 21.803], [1.204, 6.306, 15.438], [4.247, 0.586, 21.796], [5.993, 4.72, 22.094], [2.495, 3.345, 23.564], [7.819, 4.471, 17.8], [5.833, 7.25, 19.235], [6.09, 7.804, 15.599], [0.741, 7.307, 23.186], [6.835, 1.974, 17.228], [5.942, 0.462, 18.32], [9.492, 0.899, 23.61], [6.29, 1.702, 14.519], [7.745, 5.832, 21.803], [2.49, 4.718, 22.093], [4.245, 3.308, 21.607], [10.06, 6.584, 14.927], [1.476, 4.623, 13.325], [0.307, 7.018, 17.86], [1.626, 2.546, 12.016], [7.919, 7.195, 17.649], [2.128, 0.338, 15.272], [9.818, 0.473, 17.876], [2.535, 7.011, 12.913], [2.636, 9.84, 19.949], [7.933, 4.104, 16.012], [4.109, 1.655, 18.416], [0.347, 4.22, 17.743], [7.706, 9.737, 18.162], [5.775, 6.018, 17.169], [4.734, 2.799, 15.94], [0.533, 3.502, 15.65], [3.653, 0.609, 16.128], [7.589, 1.324, 15.696], [7.701, 0.477, 12.79], [1.081, 1.263, 16.332]]}, "run_times": ["melt and quench of 2 cells with the learned potential PET-MAD, 64 runs (164 atoms): 2,429 to 6,359 s each on 4 vCPUs (AMD EPYC, Intel Xeon).", "r²SCAN relaxation in VASP, 128 runs (164 atoms): 1,006 to 4,947 s each on 16 vCPUs (AMD EPYC, Intel Xeon).", "HSE06 single point in VASP, 4 runs (164 atoms): 1,212 to 1,855 s each on 16 vCPUs (AMD EPYC)."]}